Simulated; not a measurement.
{"formula": "InGa3Sb4", "space_group": "P-43m", "property": "band gap", "method": {"name": "HSE06, without phonons or spin–orbit coupling, but for the values that name the coupling", "program": "dft"}, "notes": ["The change that spin–orbit coupling makes to the gap is from HSE06 made self-consistent with it.", "The gap with the coupling is the one to compare with measurement.", "In our tests on 16 gaps under 4 eV, HSE06 with the coupling was 0.2 eV narrower than measured on average, and it can be 1 eV narrower in an ionic crystal."], "values": {"band_gap_eV": 0.53, "gap_type": "direct", "valence_top_at": "Γ", "conduction_bottom_at": "Γ", "least_direct_gap_eV": 0.53, "band_gap_with_spin_orbit_eV": 0.28, "least_direct_gap_with_spin_orbit_eV": 0.28}, "measured": ["Measured on Ga0.75In0.25Sb (alloy, F-43m): band gap 0.5 eV (polycrystal, 300 K, electrical and optical)."], "structure": {"cell": {"a": 6.211}, "sites": [["In", "1a", 0, 0, 0], ["Ga", "3c", 0, 0.5, 0.5], ["Sb", "4e", 0.2583, 0.2583, 0.2583]], "relaxed_in": "r²SCAN+rVV10", "starting_structure": "an ordered model of a disordered alloy, made by putting other elements into a structure from the Materials Project or the Crystallography Open Database and relaxing it with the learned potential PET-OMat"}, "ground_state": {"method": "r²SCAN+rVV10", "program": "dft", "energy_above_hull_meV_per_atom": 14, "band_gap_eV": 0.19, "band_gap_with_spin_orbit_eV": 0.0, "magnetic_order": "none"}, "notes_on_the_results": {"on_the_method": {"known_error": "In our tests on 27 semiconductors to which it gave under 1 eV, HSE06 missed the measured gap by 0.2 eV on average."}}, "run_times": {"this_property": ["HSE06 single point with band energies, 2 runs (8 atoms, 54 k-points, bands at 2 k-points): 25 to 32 s each on 16 vCPUs (AMD EPYC).", "HSE06+SOC single point (8 atoms, 54 k-points): 97 s on 16 vCPUs (AMD EPYC).", "HSE06+SOC single point with band energies, 3 runs (8 atoms, 54 k-points, bands at 2 k-points): 1.9 to 2.6 min each on 32 vCPUs (AMD EPYC), summing to 6.7 min.", "Together these used 4.2 vCPU-hours."]}}